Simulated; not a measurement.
{"formula": "Tb", "space_group": "P6_3/mmc", "property": "relaxed structure and ground state", "method": {"name": "BLYP", "program": "our DFT code", "in_general": "The crystal is relaxed with density functional theory in our DFT code, a plane-wave PAW code, using BLYP, a GGA functional, with spin. DFT starts from a learned potential's guess (PET-MAD or PET-OMat) where that lies near the starting structure, and from the starting structure too where the guess goes far. A few collinear magnetic orders are tried wherever a moment survives, and the relaxation keeps the starting symmetry unless such an order lowers it. All this is at 0 K, for perfectly ordered crystals, without zero-point energy, spin–orbit coupling, a Hubbard U or long-range dispersion forces.", "caveats": ["Holding 4f in the core can leave false steps in formation energy against La and Lu, which keep it in the valence. We haven't measured them in BLYP. A frozen 4f shell overstates the lanthanides' contraction. In our r²SCAN tests against measured cells, insulators' volumes were typically 2% too large with Pr or Nd and 1 to 2% too small with Dy to Tm, against 0.5% too large with Y, La or Lu.", "Our PAW files hold the 4f electrons of Tb in the core, as those of a trivalent ion, so its 4f moments and levels are left out unless a method treats that shell by name."]}, "notes": ["Tb is calculated as trivalent, with its 4f electrons held in the core, so their moment and levels are left out. Its PAW file is pslibrary's, regenerated by Quantum ESPRESSO 7.5's atomic code with an added f projector that was set by agreement with VASP.", "Holding 4f in the core can leave false steps in formation energy against La and Lu, which keep it in the valence. We haven't measured them in BLYP. A frozen 4f shell overstates the lanthanides' contraction. In our r²SCAN tests against measured cells, insulators' volumes were typically 2% too large with Pr or Nd and 1 to 2% too small with Dy to Tm, against 0.5% too large with Y, La or Lu."], "structure": {"cell": {"a": 3.67, "c": 5.739}, "sites": [["Tb", "2c", "1/3", "2/3", 0.25]], "relaxed_in": "BLYP", "starting_structure": "a measured one from the Crystallography Open Database", "before_relaxation": {"space_group": "P6_3/mmc", "cell": {"a": 3.601, "c": 5.694}, "sites": [["Tb", "2c", "1/3", "2/3", 0.25]]}}, "values": {"volume_Å3_per_atom": 33.46, "density_g_per_cm3": 7.89, "formation_energy_eV_per_atom": 0.0, "band_gap_eV": 0.0, "magnetic_order_without_4f_moments": "none"}, "measured": ["Measured at an unlisted temperature: a = 3.601 Å and c = 5.694 Å (Spedding et al., Acta Crystallographica, 1956; COD 9010992). The relaxed volume is 4.7% larger."], "notes_on_the_results": {"notes": ["Relaxed Tb: space group P6_3/mmc, 2 atoms in the primitive cell, 33.46 Å³ per atom, 7.89 g/cm³", "Neighbours: Tb has 12 Tb (6 at 3.57 and 6 at 3.67 Å) [anticuboctahedron].", "Formation energy: 0.000 eV per atom, from hcp Tb (space group P6_3/mmc).", "Magnetism: no moments. No lower state came from starting with parallel or opposed spins. Tb's 4f moment is left out, since its 4f electrons are held in the core.", "Band gap (BLYP): none, so it is a metal. The density of states at the Fermi level, averaged over about 0.1 eV, is 1.97 per eV per atom."]}, "run_times": {"this_calculation": ["Our DFT code, BLYP single point, 6 runs: from 3 s (2 atoms, 196 k-points, spin-polarised) to 21 s (4 atoms, 576 k-points, spin-polarised, light settings) on 4 vCPUs (Intel Xeon), summing to 68 s.", "Our DFT code, BLYP relaxation, 2 runs (2 atoms): 10 s (1,764 k-points, 5 steps) and 26 s (3,888 k-points, 6 steps) on 4 vCPUs (Intel Xeon).", "Our DFT code, BLYP single point with band energies (2 atoms, 847 k-points, bands at 259 k-points): 5 s on 4 vCPUs (Intel Xeon).", "Together these used 7.3 vCPU-minutes."]}}